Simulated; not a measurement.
{"formula": "Y2ScIn3Te6", "space_group": "C2/m", "property": "Seebeck coefficient against doping and temperature", "of": {"carriers": "electrons"}, "method": {"name": "Boltzmann equation at a constant relaxation time, on r²SCAN's bands with spin–orbit coupling and without rVV10", "program": "The DFT code and BoltzTraP2 26.3.1", "known_error": "In our tests on six undoped semimetals at 300 K, it had the wrong sign in four, and missed the measured coefficients by 9 to 177 μV/K. In later tests with the DFT code on ScAs and WSi₂, whose bands overlap by over 1 eV, it had the right signs, and missed their small coefficients by up to 7 μV/K. Our only test on a doped crystal whose bands overlap by over 0.1 eV in r²SCAN was Cu₃SbSe₄, which is really a semiconductor, and there it missed measured coefficients by up to 340 μV/K."}, "notes": ["BoltzTraP2 interpolated the bands from 594 k-points that symmetry leaves distinct, and misses further points near the edges by about 2 meV.", "Each mass is that of one parabolic band with as many electrons and the same conductivity or Seebeck coefficient. Those are of the electrons alone, and count the undoped crystal's own among them.", "The values without an axis are for grains of all orientations side by side. In so low a symmetry the axes are the conductivity's principal ones, which are found anew at each doping and temperature.", "While one sign of carrier conducts, the coefficient depends on how the relaxation time changes with energy, and not on its length. The second set of values has scattering in proportion to the density of states, which in doped crystals missed measurements by more, nearly always falling short, and sometimes had the wrong sign. Among undoped semimetals it had the measured sign in CoSi, NbP, NbAs, TaAs and ScAs, but on r²SCAN's bands not in Fe₂VAl.", "Doping only moves the Fermi level in the static crystal's bands, which is crude at 10²¹ per cm³. Phonon drag and polarons are left out, and whether the crystal can be so doped or so heated isn't calculated."], "caution": "Some of these results are doubtful; see the notes after them.", "values": {"net_doping_per_cm3": [1e+18, 1e+19, 1e+20, 1e+21], "seebeck_coefficient_microvolt_per_K": {"300 K": [-33, -42, -91, -51], "600 K": [-14, -21, -70, -88], "900 K": [2, -3, -41, -104]}, "seebeck_coefficient_with_scattering_by_density_of_states_microvolt_per_K": {"300 K": [73, 80, 128, -4], "600 K": [51, 54, 80, 105], "900 K": [45, 47, 63, 124]}, "seebeck_coefficient_by_axis_microvolt_per_K": {"best conducting": {"300 K": [-14, -82, -127, -51], "600 K": [50, 9, -120, -92], "900 K": [70, 63, -93, -115]}, "second": {"300 K": [-29, 29, -124, -60], "600 K": [-49, -16, -114, -100], "900 K": [-36, -34, -89, -121]}, "third": {"300 K": [-61, -72, 33, 49], "600 K": [-49, -58, 66, 81], "900 K": [-36, -42, 82, 99]}}, "conductivity_over_relaxation_time_1e18_per_ohm_m_s": {"300 K": [7.1, 7.2, 9.4, 33], "600 K": [9.9, 9.9, 11, 30], "900 K": [13, 13, 13, 28]}, "conductivity_over_relaxation_time_by_axis_1e18_per_ohm_m_s": {"best conducting": {"300 K": [7.5, 7.7, 12, 50], "600 K": [10, 10, 13, 45], "900 K": [14, 14, 15, 40]}, "second": {"300 K": [7.2, 7.1, 9.9, 46], "600 K": [9.8, 9.9, 12, 41], "900 K": [13, 13, 14, 38]}, "third": {"300 K": [6.5, 6.8, 6.1, 3.9], "600 K": [9.3, 9.5, 8.4, 4.2], "900 K": [12, 12, 11, 5.3]}}, "undoped_seebeck_coefficient_microvolt_per_K": {"300 K": -32, "600 K": -13, "900 K": 2}, "undoped_seebeck_coefficient_with_scattering_by_density_of_states_microvolt_per_K": {"300 K": 72, "600 K": 51, "900 K": 45}, "undoped_seebeck_coefficient_by_axis_microvolt_per_K": {"best conducting": {"300 K": -1, "600 K": 51, "900 K": 70}, "second": {"300 K": -40, "600 K": -49, "900 K": -36}, "third": {"300 K": -59, "600 K": -48, "900 K": -35}}, "undoped_conductivity_over_relaxation_time_1e18_per_ohm_m_s": {"300 K": 7.1, "600 K": 9.9, "900 K": 13}, "undoped_conductivity_over_relaxation_time_by_axis_1e18_per_ohm_m_s": {"best conducting": {"300 K": 7.5, "600 K": 11, "900 K": 14}, "second": {"300 K": 7.2, "600 K": 9.8, "900 K": 13}, "third": {"300 K": 6.5, "600 K": 9.3, "900 K": 12}}, "undoped_carriers_of_each_sign_per_cm3": {"300 K": 3.7e+19, "600 K": 5.8e+19, "900 K": 8.6e+19}, "fermi_level_above_the_conduction_band_bottom_eV": {"300 K": [-0.03, -0.02, 0.01, 0.12], "600 K": [-0.09, -0.08, -0.04, 0.1], "900 K": [-0.15, -0.15, -0.1, 0.08]}, "conductivity_mass_in_electron_masses": {"300 K": [0.71, 0.71, 0.73, 0.9], "600 K": [0.86, 0.86, 0.87, 1.0], "900 K": [1.0, 1.0, 1.0, 1.2]}, "seebeck_mass_in_electron_masses": {"300 K": [2.8, 2.8, 2.8, 2.0], "600 K": [2.4, 2.4, 2.3, 1.9], "900 K": [2.1, 2.1, 2.1, 1.8]}, "highest_power_factor_over_relaxation_time_1e10_W_per_m_K2_s": {"300 K": 16, "600 K": 24, "900 K": 30}, "doping_at_that_power_factor_per_cm3": {"300 K": 4e+20, "600 K": 7e+20, "900 K": 1e+21}, "seebeck_coefficient_at_that_power_factor_microvolt_per_K": {"300 K": -92, "600 K": -101, "900 K": -104}, "with_a_coefficient_of_at_least_100_microvolt_per_K": {"highest_power_factor_over_relaxation_time_1e10_W_per_m_K2_s": {"300 K": 15}, "doping_at_that_power_factor_per_cm3": {"300 K": 3e+20}, "seebeck_coefficient_at_that_power_factor_microvolt_per_K": {"300 K": -100}}, "overlap_of_these_bands_eV": 0.22}, "structure": {"cell": {"a": 7.487, "b": 12.955, "c": 8.353, "beta": 107.35}, "sites": [["Y", "4g", 0, 0.334, 0], ["Sc", "2a", 0, 0, 0], ["In", "2d", 0, 0.5, 0.5], ["In", "4h", 0, 0.1706, 0.5], ["Te", "4i", 0.2483, 0, 0.7786], ["Te", "8j", 0.233, 0.1609, 0.2167]], "relaxed_in": "r²SCAN+rVV10", "starting_structure": "a calculated one from the Alexandria database"}, "ground_state": {"method": "r²SCAN+rVV10", "program": "dft", "energy_above_hull_meV_per_atom": 24, "magnetic_order": "none"}, "notes_on_the_results": {"notes": ["The undoped crystal's own electrons and holes change the coefficient by 10 μV/K or more up to 10²⁰ per cm³ at 300 K, up to 10²¹ at 600 K and up to 10²¹ at 900 K, and the second set's often at heavier doping and lower temperature too. Those values hang on the overlap, and on giving electrons and holes the same relaxation time. r²SCAN can close a real gap. HSE06 gives these bands no gap.", "The bands have an overlap of 0.22 eV, against an overlap of 0.17 eV without spin–orbit coupling. A narrow gap or an overlap can change much with the method, and these results with it.", "Within 0.3 eV of their bottom, the conduction bands have minima at the zone-boundary point k = (0.5, 0.5, −0.5) (2 valleys), at the zone-boundary point k = (0, 1, 0) (one valley, 0.04 eV higher), at a point near k = (0.25, 0.98, 0.35) (2 valleys, 0.20 eV higher) and at a point near k = (0.33, 1, −0.27) (2 valleys, 0.26 eV higher). Here k is in the reciprocal axes of the conventional cell. Valleys with a barrier of under 15 meV between them count as one.", "If the real crystal has a gap, even HSE06 may leave it too narrow or closed, since the structure was relaxed without one, which can move the bonds that set it.", "The undoped values hang on the overlap, and the coefficient above all on the assumption that electrons and holes have the same relaxation time. At 300 and 600 K the two sets disagree even in its sign, so the bands alone don't settle it.", "The highest power factor is sought among the dopings of 10¹⁷ to 10²¹ per cm³ that give the coefficient the carriers' own sign, and leave the Fermi level within 0.5 eV of the overlap. At 900 K it is still rising at one of those limits. At 300 K its coefficient is under 100 μV/K in size, so the carriers' own conduction of heat would leave a poor thermoelectric.", "The remaining notes are on the crystal's structure and ground state.", "The ground state's bands, in r²SCAN+rVV10, touch or overlap only slightly, and that functional can close a real gap."]}, "run_times": {"this_property": ["r²SCAN single point, 2 runs (12 atoms): 11 s (3×3×3 k-mesh) and 22 s (100 k-points) on 4 vCPUs (Intel Xeon).", "r²SCAN single point (12 atoms, 240 k-points): 19 s on 16 vCPUs (Intel Xeon).", "r²SCAN single point with band energies, 2 runs (12 atoms, 135 k-points): 15 s (bands at 50 k-points) and 23 s (bands at 198 k-points) on 16 vCPUs (Intel Xeon).", "r²SCAN+SOC single point with band energies, 6 runs (12 atoms, 180 k-points): from 77 s (bands at 33 k-points) to 2.3 min (bands at 114 k-points) on 16 vCPUs (Intel Xeon), summing to 11 min.", "BoltzTraP2, band interpolation and Boltzmann transport (12 atoms, 10 bands, 594 irreducible k-points): 15 s on 4 vCPUs (Intel Xeon).", "BoltzTraP2, band interpolation and search for valleys (12 atoms, 10 bands, 594 irreducible k-points): 13 s on 4 vCPUs (Intel Xeon).", "Together these used 3.2 vCPU-hours."]}}